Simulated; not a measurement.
{"property": "binding of a point defect to a dislocation", "host": "InP", "host_structure": "zinc-blende", "dislocation": "90° Shockley partial", "burgers_vector": "1/6⟨112⟩, 2.41 Å long", "line": "⟨110⟩", "glide_plane": "{111}", "core": "P core", "form": "glide set, with the double-period reconstruction", "defect": "interstitial H", "series": ["Interstitials at the 90° Shockley partial (P core; double period) in InP, by defect", "Interstitial H at the dislocations of InP, by dislocation"], "definition": "The defect's energy in the perfect crystal less that at its best place found at the core, each over the same cell without it, so that a positive value means attraction. The defect is defined by the atoms added and removed, and may take any shape. The main value has the Fermi level at the middle of each method's own gap, and on each side the charge that HSE06 makes stable there, among those found. The cores' own bands keep their filling.", "cell": "A periodic cell of 576 atoms, 16.7 Å long along the line, has two straight dislocations of opposite sign, joined by a ribbon of intrinsic stacking fault. Each lies 20 Å from the nearest other, and the cell was strained to cancel its mean stress, except along the line. The two cores are chemically unlike, and can carry opposite charges, which shifts each one's electrostatic potential. One dislocation takes the defect.", "method": "Plane-wave PAW DFT in our DFT code, at 0 K, with no vibrations or spin–orbit coupling. Every run has a cutoff of 330 eV (the middle of its fade, and below the program's default for many elements) and Gaussian smearing of 0.01 eV. r²SCAN relaxed the structures, at its own lattice. The values in HSE06 and a dielectric-dependent r²SCAN hybrid (10.3% exact exchange, which is 1/ε∞ in r²SCAN) are single points on those. Each supercell's energy follows our DFT code's search for lower electronic states, magnetic ones included. The reference is a perfect supercell of 576 atoms with the same length along the line. Forces are under 0.02 eV/Å, at the k-point (¼, ¼, ¼). Charged cells have Kumagai and Oba's correction, with r²SCAN's static permittivity (a mean of 12.7), and the two cells are aligned by the potential at the atoms farthest from the cores. A charge counts only where our own test finds its carriers bound to the defect, and not spread through the cell or along a core. A carrier that only a hybrid's own relaxation would trap is missed.", "search": "At the core the learned potential PET-MAD made 96 relaxations, from unlike hollows and other places and from random leaps. At each charge of the main search another learned potential relaxed 76 starts. DFT relaxed 27 structures: the lowest of those, and at other charges its own lowest and some with a bond opened. The perfect crystal was searched likewise, with 10 in DFT.", "known_errors": "This kind of calculation missed its small check against measurements. In Si, r²SCAN binds neutral O 44% and neutral B 90% more strongly than measured, and neutral Au 53% more weakly, though measurements average over sites. A weaker check of sites, mostly against images of nitride alloys, passed with 9 of 10: in eight cases in GaN, AlN and diamond (four from one experiment) r²SCAN puts the solute on the observed side of the core, as its size alone would, and in GaN it picks the dislocation that gathers more Al, but not the one that gathers more Mg. Binding energies in other hosts, and the charge levels, are unchecked. In 15 repeats, a cell with 1.8 times the atoms changed r²SCAN's binding by 0.025 eV (3%) on average, and by up to 0.08 eV (20%) for a charged dopant in GaAs. In 5, a longer line changed it by 0.016 eV (1%) on average. In 29 random cases, two searches from different seeds, one twice as wide and neither with exchanges of atoms, gave main values within 0.05 eV in 25. For a vacancy and an interstitial in SiC they differed by 0.6 and 0.7 eV (19 and 66%). In 6 cases the energy at some charge differed by over 0.1 eV, so the other charges and the levels are less sure. On 67 bindings in 14 semiconductors, r²SCAN in VASP differed by 0.024 eV (2%) on average, and at most by 0.18 eV (43%), for Cu in InP. That leaves out five in which VASP ended in another spin state, and those in which it gave no value. In 58 tests of r²SCAN, PBEsol and RPBE on small cells, these settings gave forces within 0.5% of those at 600 eV with the default cores.", "doubts": ["A charged defect's binding here includes the electrostatic potential of a charged line, which depends on the distance to the other core, and in a real crystal on its screening."], "charge": {"at_the_core": -1, "in_the_perfect_crystal": 1}, "binding_energy_eV": {"r²SCAN": 0.74, "HSE06": 0.54, "dielectric-dependent r²SCAN hybrid": 0.72}, "agreement": "All find attraction. They span 0.20 eV, or 30% of their mean size.", "by_charge": {"+3": {"r²SCAN at the core": "changes the other dislocation's bonds, probably by passing carriers to it", "r²SCAN in the perfect crystal": "leaves holes in a band"}, "+1": {"r²SCAN at the core": "1 P at 1.42 Å, 0.0 μB", "r²SCAN in the perfect crystal": "1 P at 1.42 Å, 0.0 μB", "binding_eV": {"r²SCAN": 0.29, "HSE06": 0.31}}, "0": {"r²SCAN at the core": "1 P at 1.42 Å, 1.0 μB, and metastable, as freeing carriers to a band gains 0.39 eV", "r²SCAN in the perfect crystal": "1 P at 1.46 Å, 1.0 μB, and metastable, as freeing carriers to a band gains 0.29 eV"}, "−1": {"r²SCAN at the core": "1 P at 1.42 Å, 0.0 μB", "r²SCAN in the perfect crystal": "4 In at 2.06–2.51 Å, 0.0 μB", "binding_eV": {"r²SCAN": 1.78, "HSE06": 1.84}}, "−2": {"r²SCAN at the core": "1 P at 1.42 Å, 1.0 μB, but not stable while the clean core is neutral, so the core itself may hold these carriers", "r²SCAN in the perfect crystal": "not calculated"}, "−3": {"r²SCAN at the core": "1 P at 1.41 Å, 0.0 μB, but not stable while the clean core is neutral, so the core itself may hold these carriers", "r²SCAN in the perfect crystal": "not calculated"}}, "charge_levels": {"about": "Transitions between the charges that count, in eV above the perfect crystal's valence edge, so with no shallow, hydrogen-like ones. HSE06 has only the charges that r²SCAN makes stable in or near its gap, at the core or in the crystal. The core's are given only within the window in which the clean core stays neutral, as judged by the clean array's bands and by opening a bond to trap two carriers. Here it's narrowed by a deeper trap, which separate runs found by relaxing a guest's charged form without the guest.", "r²SCAN": {"crystal's_gap": 1.03, "in_the_perfect_crystal": "none found", "window": [0.49, 0.97], "at_the_core": "none found", "binding_eV_with_the_Fermi_level_at_the_window's_ends": [0.69, 1.65]}, "HSE06": {"crystal's_gap": 1.36, "in_the_perfect_crystal": {"+1/−1": 1.33}, "window": [0.55, 1.23], "at_the_core": "none found", "binding_eV_with_the_Fermi_level_at_the_window's_ends": [0.31, 1.64]}}, "by_place": {"about": "r²SCAN's binding at each unlike place that it relaxed, with the charge +1 there and in the perfect crystal. It leaves out 2 where the defect didn't hold that charge or the other dislocation changed, which may be lower.", "columns": ["x from the core's middle (Å)", "y", "the clean site's volume (% over the crystal's)", "nearest atoms", "binding (eV)"], "rows": [[2.6, 0.6, -0.1, "1 P at 1.42 Å", 0.29], [-0.3, 3.2, 3.8, "1 P at 1.43 Å", 0.14], [1.0, 3.2, 4.0, "1 P at 1.43 Å", 0.13], [-2.6, 3.4, 1.9, "1 P at 1.43 Å", 0.07]]}, "structures_in_r²SCAN": {"about": "Of the main states. Atoms are given in Å from the guest, with z along the line, and at the core y normal to {111}. The crystal's nearest neighbours are 2.56 Å apart. An interstitial's clean site is the six nearest atoms of the clean cell. A Löwdin charge depends on its basis, and suits only a comparison of the two places.", "clean_core": {"period_ang": 8.35, "in_8.35_ang_of_line": {"rings_of_3_4_5_or_7_atoms": {"5": 4, "7": 8}, "atoms_without_their_four_usual_neighbours": {"P bonded to 3 In and 1 P": 4}}, "shortest_and_longest_bonds_ang": {"In–P": [2.49, 2.71], "P–P": [2.24, 2.24]}, "least_and_greatest_bond_angle_deg": [92, 133]}, "at_the_core": {"ang_from_the_core's_middle": 1.5, "side": "level with its middle", "clean_site's_Voronoi_volume_percent_over_the_crystal's": 0.5, "electron's_potential_energy_at_the_clean_site_over_the_far_atoms'_eV": -0.53, "nearest_atoms": "1 P at 1.42 Å", "host_atoms_that_moved_over_0.3_bonds": 1, "Lowdin_charge_e": 0.01, "moment_added_to_the_cell_muB": 0.0, "charge_correction_eV": 0.05, "atoms": ["H 0.00 0.00 0.00", "P -1.33 0.02 0.50", "P 1.50 0.08 -2.30", "P 1.72 0.24 2.22", "In 2.60 1.13 0.02", "In -2.13 1.16 -1.62", "In -1.50 -2.51 0.38", "In -0.70 1.11 2.74", "P -0.53 0.06 -3.26", "In 2.02 -2.43 -1.92", "P -0.30 -3.38 -1.68", "In 2.01 -2.31 2.29", "P -0.31 -3.27 2.47", "P -1.49 3.64 -1.80", "P 2.32 3.67 0.15", "P 3.19 -3.18 0.21", "P -1.33 3.60 2.42"]}, "in_the_perfect_crystal": {"nearest_atoms": "1 P at 1.42 Å", "host_atoms_that_moved_over_0.3_bonds": 0, "Lowdin_charge_e": -0.02, "moment_added_to_the_cell_muB": 0.0, "charge_correction_eV": 0.06, "atoms": ["H 0.00 0.00 0.00", "P 0.66 -0.46 -1.17", "In -1.03 0.73 1.73", "In 0.49 -3.02 -0.90", "In 3.02 0.55 -0.90", "In -0.77 0.55 -3.07", "P 0.50 -0.35 3.38", "P -3.23 -0.35 1.24", "P -0.74 3.16 1.24", "P 1.69 -3.75 1.23", "P 4.10 -0.34 1.23", "P -1.95 -3.75 -0.87", "P 2.89 3.09 -0.87", "P -3.16 -0.34 -2.95", "P -0.73 3.09 -2.95", "In 0.46 -2.93 3.31", "In 2.91 0.55 3.31", "In -3.14 -2.93 1.24", "In 1.71 3.94 1.24", "In -4.37 0.55 -0.88", "In -1.97 3.94 -0.89"]}}, "run_times": ["r²SCAN relaxation of the host alone in the dipole's cell, with a search for lower electronic states, in our DFT code (576 atoms): 53 s on one H100.", "a search of a defect's sites and shapes, with the learned potential PET-MAD, 2 runs (576 atoms): 262 to 307 s each on 16 vCPUs (AMD EPYC, Intel Xeon).", "r²SCAN relaxation of the defect in the dipole's cell, with a search for lower electronic states, in our DFT code, 25 runs (577 atoms): 53 to 533 s each on one H200.", "r²SCAN relaxation of the defect in the dipole's cell, with a search for lower electronic states, in our DFT code, 2 runs (577 atoms): 58 to 67 s each on one H100.", "relaxations with a learned potential, and not DFT, 11 runs (577 atoms): 15 to 37 s each on one shared H100.", "r²SCAN relaxation of the host after the guest has left, in the dipole's cell, with a search for lower electronic states, in our DFT code, 3 runs (576 atoms): 65 to 79 s each on one H200.", "r²SCAN relaxation of the host after the guest has left, in the dipole's cell, with a search for lower electronic states, in our DFT code (576 atoms): 62 s on one H100.", "HSE06 single point of the defect in the dipole's cell, with a search for lower electronic states, in our DFT code, 3 runs (577 atoms): 105 to 112 s each on one H200.", "HSE06 single point of the host alone in the dipole's cell, with a search for lower electronic states, in our DFT code (576 atoms): 114 s on one H100.", "r²SCAN relaxation of carriers that the clean core traps, in the dipole's cell, with a search for lower electronic states, in our DFT code (576 atoms): 789 s on one H100.", "r²SCAN relaxation of carriers that the clean core traps, in the dipole's cell, with a search for lower electronic states, in our DFT code (576 atoms): 63 s on one H200.", "HSE06 single point of carriers that the clean core traps, in the dipole's cell, with a search for lower electronic states, in our DFT code (576 atoms): 121 s on one H100.", "dielectric-dependent r²SCAN hybrid single point of the defect in the dipole's cell, with a search for lower electronic states, in our DFT code (577 atoms): 143 s on one H200.", "dielectric-dependent r²SCAN hybrid single point of the host alone in the dipole's cell, with a search for lower electronic states, in our DFT code (576 atoms): 139 s on one H200.", "r²SCAN relaxation of the host alone in the perfect supercell, with a search for lower electronic states, in our DFT code (576 atoms): 46 s on one H100.", "r²SCAN relaxation of the defect in the perfect supercell, with a search for lower electronic states, in our DFT code, 3 runs (577 atoms): 55 to 107 s each on one H100.", "r²SCAN relaxation of the defect in the perfect supercell, with a search for lower electronic states, in our DFT code, 7 runs (577 atoms): 47 to 92 s each on one H200.", "HSE06 single point of the defect in the perfect supercell, with a search for lower electronic states, in our DFT code (577 atoms): 110 s on one H200.", "HSE06 single point of the host alone in the perfect supercell, with a search for lower electronic states, in our DFT code (576 atoms): 111 s on one H200.", "HSE06 single point of the defect in the perfect supercell, with a search for lower electronic states, in our DFT code (577 atoms): 122 s on one H100.", "dielectric-dependent r²SCAN hybrid single point of the defect in the perfect supercell, with a search for lower electronic states, in our DFT code (577 atoms): 163 s on one H100.", "dielectric-dependent r²SCAN hybrid single point of the host alone in the perfect supercell, with a search for lower electronic states, in our DFT code (576 atoms): 148 s on one H200."]}